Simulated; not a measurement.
{"material": "Lu2AlSi2", "space_group": "Immm (71)", "method": "Plane-wave PAW DFT in our DFT code, on a perfect, fully ordered crystal, which may really be disordered, or stable only at another pressure or temperature. The main method, r²SCAN, relaxed it at 0 K within its space group, and searched its primitive cell for a lower electronic or magnetic state. Its Fermi surface is in r²SCAN, PBEsol, LAK (the meta-GGA of Lebeda, Aschebrock and Kümmel), HSE06 and r²SCAN with spin–orbit coupling, all from that structure and any moments, with no further search. Spin–orbit coupling is left out unless it's named. The interpolated bands were cut into sheets at a row of energies, for a thermal mean at 295 K, and Chambers's formula was summed over the electrons' semiclassical orbits on them, without magnetic breakdown. Except in any section on phonons, the scattering isn't calculated. Every state is assumed to have either the same mean free path λ or the same relaxation time, whose size then cancels from the weak-field Hall coefficient. In r²SCAN with spin–orbit coupling the sheets are the program's coarser ones, since the run with the usual ones failed. The Hall tensors for assumed scattering in r²SCAN with spin–orbit coupling, at 295 K, and any bands' parts of them, come instead from further runs, in which our own code summed the weak-field limit of Chambers's formula over the sheets' triangles, with no orbits. Those sheets were cut at the usual accuracy, though in r²SCAN with spin–orbit coupling without the program's optional refinement.", "definitions": "The Hall tensor R is that of E = (R B) × J, and is negative for electrons. Its mean is a third of its trace. The Hall density is 1/|eR|, from that mean, and counts the carriers only for a single round pocket. ρλ is the resistivity times an equal path, and its mean is that of the mean conductivity. The Hall mobility is the size of the mean R over the mean resistivity, so in an anisotropic metal it mixes directions. It's left out where the anisotropy is extreme, or puts it above the mobility for every choice of axes. The ballistic conductance is per area of the named plane. x lies along a, y in the plane of a and b, and z at right angles to both.", "tests": "Our tests, as shares of a Hall tensor's largest component (or of 0.5e-10 m³/C, if that is more), for assumed scattering: in the main method, finer meshes and sheets moved about 4,000 metals' tensors at 0 K by a median 0.3%, about one in 100 by over 10%, and the worst by 56%. Our own sum over the triangles stands in for the orbits where the usual sheets failed, where ρλ differs over tenfold between directions, or where the tensors at 0 and 295 K lie very far apart. In PBEsol, VASP with BoltzTraP2 repeated 131 cells of up to 8 atoms within a median 2.5% for equal paths and 5% for equal times, though a tenth were over about 20% off, and the worst 73%. The finer settings moved the mean transverse magnetoresistance at 100 T nm by a median 0.3% of itself and up to 20%, where it's over 0.001%. HSE06's k-mesh is twice as coarse as the others', and neither it nor the phonons' meshes were tested.", "lab_check": "Our Hall coefficients missed their lab check, which was fixed beforehand for equal paths. In 15 nonmagnetic compounds at room temperature, two of them silicides and none an aluminide, the main method's differed from the measured ones by a median 59%, with one sign wrong, and 5 of 14 elements' signs were wrong too. For equal times the compounds' differed by 57%, with no sign wrong. With the phonons' own scattering they differed by 39%, with no sign wrong, in the 14 that gave a value. Most of the measurements are of films or were read off figures, and three doubtful ones were left out. Other studies of three of our worst misses, which we looked for only afterwards, differ from those used by up to tenfold and lie nearer to ours, so these figures may overstate our errors up to twofold.", "doubts": ["Some of these results are doubtful; see the notes after them."], "with_the_phonons'_scattering": "Its phonons weren't calculated, so its stability is unchecked too.", "Hall_coefficient_at_295_K_for_assumed_scattering_1e-10_m3_C": {"r²SCAN": {"equal_mean_free_paths": {"field along a": 4.64, "field along b": 5.34, "field along c": 2.81, "mean": 4.27}, "equal_relaxation_times": {"field along a": 3.71, "field along b": 6.46, "field along c": 2.17, "mean": 4.11}}, "PBEsol": {"equal_mean_free_paths": {"field along a": 4.65, "field along b": 4.96, "field along c": 2.91, "mean": 4.17}, "equal_relaxation_times": {"field along a": 4.01, "field along b": 6.18, "field along c": 2.38, "mean": 4.19}}, "LAK": {"equal_mean_free_paths": {"field along a": 4.53, "field along b": 5.78, "field along c": 2.66, "mean": 4.32}, "equal_relaxation_times": {"field along a": 3.36, "field along b": 6.71, "field along c": 2.0, "mean": 4.02}}, "HSE06": {"equal_mean_free_paths": {"field along a": 4.38, "field along b": 5.55, "field along c": 2.39, "mean": 4.11}, "equal_relaxation_times": {"field along a": 3.64, "field along b": 6.66, "field along c": 2.01, "mean": 4.1}}, "r²SCAN with spin–orbit coupling": {"equal_mean_free_paths": {"field along a": 4.7, "field along b": 5.46, "field along c": 2.52, "mean": 4.22}, "equal_relaxation_times": {"field along a": 3.77, "field along b": 6.51, "field along c": 2.06, "mean": 4.11}}}, "its_mean_for_equal_paths": {"sign": "All 5 methods with a value have it positive, though they share that assumption.", "range_across_methods_1e-10_m3_C": 0.21, "as_percent_of_their_mean_size": 5.0}, "from_that_mean": {"r²SCAN": {"sign": "as of holes", "Hall_density_1e22_per_cm3": 1.46, "Hall_density_per_atom": 0.276, "Hall_mobility_for_each_nm_of_path_cm2_V_s": 2.87}, "PBEsol": {"sign": "as of holes", "Hall_density_1e22_per_cm3": 1.5, "Hall_density_per_atom": 0.282, "Hall_mobility_for_each_nm_of_path_cm2_V_s": 2.82}, "LAK": {"sign": "as of holes", "Hall_density_1e22_per_cm3": 1.44, "Hall_density_per_atom": 0.272, "Hall_mobility_for_each_nm_of_path_cm2_V_s": 2.89}, "HSE06": {"sign": "as of holes", "Hall_density_1e22_per_cm3": 1.52, "Hall_density_per_atom": 0.287, "Hall_mobility_for_each_nm_of_path_cm2_V_s": 2.66}, "r²SCAN with spin–orbit coupling": {"sign": "as of holes", "Hall_density_1e22_per_cm3": 1.48, "Hall_density_per_atom": 0.279, "Hall_mobility_for_each_nm_of_path_cm2_V_s": 2.81}}, "by_band_in_r²SCAN_for_equal_paths": {"about": "The bands near the Fermi level, upwards in energy, but for those with next to no part. Two that a screw axis sticks together on a face of the zone count as one.", "bands": [{"percent_of_the_conductivity": 25.8, "part_of_the_mean_Hall_coefficient_1e-10_m3_C": 3.95}, {"percent_of_the_conductivity": 74.2, "part_of_the_mean_Hall_coefficient_1e-10_m3_C": 0.315}]}, "magnetoresistance": {"about": "The rise of the resistivity in a field, in % and to no finer than 0.001, for equal paths. It depends only on the field times the path. A mean is over fields and currents along x, y and z. These values have no lab check.", "transverse_mean": {"r²SCAN": {"100 T nm": 1.4, "1000 T nm": 37.0}, "PBEsol": {"100 T nm": 1.3, "1000 T nm": 37.0}, "LAK": {"100 T nm": 1.4, "1000 T nm": 37.0}, "HSE06": {"100 T nm": 1.3, "1000 T nm": 37.0}, "r²SCAN with spin–orbit coupling": {"100 T nm": 1.2, "1000 T nm": 37.0}}, "longitudinal_mean": {"r²SCAN": {"100 T nm": 0.59, "1000 T nm": 13.0}, "PBEsol": {"100 T nm": 0.56, "1000 T nm": 13.0}, "LAK": {"100 T nm": 0.61, "1000 T nm": 13.0}, "HSE06": {"100 T nm": 0.56, "1000 T nm": 13.0}, "r²SCAN with spin–orbit coupling": {"100 T nm": 0.51, "1000 T nm": 13.0}}, "in_r²SCAN_at_100_T_nm": {"field along x": {"current along x": 0.54, "current along y": 1.1, "current along z": 0.99}, "field along y": {"current along x": 0.5, "current along y": 0.29, "current along z": 0.58}, "field along z": {"current along x": 2.3, "current along y": 2.8, "current along z": 0.96}}}, "Fermi_surface": {"r²SCAN": {"rho_lambda_1e-16_ohm_m2": {"along a": 17.3, "along b": 9.51, "along c": 25.7, "mean": 14.9}, "mean_speed_1e5_m_s": 6.28, "ballistic_conductance_1e15_S_m2": {"(001)": 0.333, "(100)": 0.444, "(010)": 0.66, "(110)": 0.535, "(101)": 0.434, "(011)": 0.592, "(111)": 0.524}}, "PBEsol": {"rho_lambda_1e-16_ohm_m2": {"along a": 16.7, "along b": 9.66, "along c": 25.6, "mean": 14.8}, "mean_speed_1e5_m_s": 5.86, "ballistic_conductance_1e15_S_m2": {"(001)": 0.336, "(100)": 0.46, "(010)": 0.656, "(110)": 0.539, "(101)": 0.447, "(011)": 0.587, "(111)": 0.527}}, "LAK": {"rho_lambda_1e-16_ohm_m2": {"along a": 18.2, "along b": 9.37, "along c": 25.8, "mean": 15.0}, "mean_speed_1e5_m_s": 6.42, "ballistic_conductance_1e15_S_m2": {"(001)": 0.331, "(100)": 0.429, "(010)": 0.664, "(110)": 0.529, "(101)": 0.422, "(011)": 0.595, "(111)": 0.519}}, "HSE06": {"rho_lambda_1e-16_ohm_m2": {"along a": 18.1, "along b": 10.0, "along c": 25.5, "mean": 15.4}, "mean_speed_1e5_m_s": 6.87, "ballistic_conductance_1e15_S_m2": {"(001)": 0.332, "(100)": 0.431, "(010)": 0.629, "(110)": 0.509, "(101)": 0.423, "(011)": 0.566, "(111)": 0.5}}, "r²SCAN with spin–orbit coupling": {"rho_lambda_1e-16_ohm_m2": {"along a": 17.3, "along b": 9.7, "along c": 25.8, "mean": 15.0}, "mean_speed_1e5_m_s": 6.23, "ballistic_conductance_1e15_S_m2": {"(001)": 0.332, "(100)": 0.444, "(010)": 0.649, "(110)": 0.528, "(101)": 0.433, "(011)": 0.583, "(111)": 0.518}}}, "at_0_K": {"Hall_coefficient_1e-10_m3_C": {"r²SCAN": {"equal_mean_free_paths": {"field along a": 4.74, "field along b": 5.28, "field along c": 2.23, "mean": 4.08}, "equal_relaxation_times": {"field along a": 3.63, "field along b": 6.39, "field along c": 2.0, "mean": 4.01}}}, "largest_change_of_a_component_with_finer_meshes_and_sheets_in_r²SCAN": {"equal_mean_free_paths": {"1e-10_m3_C": 0.005, "percent_of_the_largest_component": 0.1}, "equal_relaxation_times": {"1e-10_m3_C": 0.006, "percent_of_the_largest_component": 0.1}}}, "copper_calculated_likewise": {"Hall_coefficient_at_295_K_1e-10_m3_C": {"with_the_phonons'_scattering": {"r²SCAN": -0.399, "PBEsol": -0.389, "RPBE": -0.477}, "equal_mean_free_paths": {"r²SCAN": -0.357, "PBEsol": -0.358, "LAK": -0.35, "HSE06": -0.375}, "equal_relaxation_times": {"r²SCAN": -0.452, "PBEsol": -0.453, "LAK": -0.444, "HSE06": -0.472}}, "transverse_magnetoresistance_at_100_T_nm_percent": {"r²SCAN": 0.027, "PBEsol": 0.027, "LAK": 0.027, "HSE06": 0.028}}, "structure_in_r²SCAN": {"conventional_cell": {"lengths_A": [3.9969, 5.6219, 8.3965], "angles_deg": [90.0, 90.0, 90.0]}, "primitive_vectors_A": [[-1.9984, 2.811, 4.1983], [1.9984, -2.811, 4.1983], [1.9984, 2.811, -4.1983]], "fractional_sites": [["Lu", 0.2894, 0.2894, 0.0], ["Lu", 0.7106, 0.7106, 0.0], ["Al", 0.0, 0.5, 0.5], ["Si", 0.2891, 0.0, 0.2891], ["Si", 0.7109, 0.0, 0.7109]]}, "notes_on_the_results": {"doubts": ["In r²SCAN its ρλ differs 2.7-fold between directions, so a polycrystal's Hall coefficient can lie far from this mean."]}, "run_times": ["r²SCAN relaxation of the crystal, with a search for lower electronic states, in our DFT code (5 atoms): 552 s on 32 vCPUs (Intel Xeon).", "r²SCAN Fermi sheets at 295 K, with their orbits in a magnetic field, in our DFT code (5 atoms): 257 s on 16 vCPUs (AMD EPYC).", "r²SCAN Fermi sheets at 0 K, with their orbits in a magnetic field, in our DFT code, 2 runs (5 atoms): 26 to 79 s each on 16 vCPUs (AMD EPYC, Intel Xeon).", "PBEsol Fermi sheets at 295 K, with their orbits in a magnetic field, in our DFT code (5 atoms): 482 s on 16 vCPUs (Intel Xeon).", "LAK Fermi sheets at 295 K, with their orbits in a magnetic field, in our DFT code (5 atoms): 407 s on 16 vCPUs (Intel Xeon).", "HSE06 Fermi sheets at 295 K, with their orbits in a magnetic field, in our DFT code (5 atoms): 225 s on 16 vCPUs (AMD EPYC).", "r²SCAN with spin–orbit coupling Fermi sheets at 295 K, with their orbits in a magnetic field, in our DFT code, in which at least one calculation stopped for want of memory: 212 s on 16 vCPUs (Intel Xeon).", "r²SCAN with spin–orbit coupling Fermi sheets at 295 K, with their orbits in a magnetic field, in our DFT code (5 atoms): 50 s on 16 vCPUs (AMD EPYC).", "r²SCAN with spin–orbit coupling Fermi sheets at 295 K, for the sum over their triangles, in our DFT code (5 atoms): 65 s on 16 vCPUs (AMD EPYC)."]}